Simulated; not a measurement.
{"material": "NbB₂ on β-Ga₂O₃(001)", "family": "contacts to zinc oxide and gallium oxide", "design": {"semiconductor": "beta-Ga2O3", "face": "(001)", "contact": "NbB2"}, "name": "NbB₂ on β-Ga₂O₃(001)", "semiconductor": "beta-Ga2O3", "semiconductor_face": "(001)", "contact": "NbB2", "contact_structure": "AlB₂ type", "contact_space_group": "P6/mmm", "spin": "none, so any magnetic order is left out", "terminating_element": null, "segregated_element": null, "method": "Periodic cells of alternating semiconductor and contact, each with two interfaces and its own orientation of the contact, which takes the strain. The learned potential PET-MAD chose each cell's endings and arrangement. The DFT code then relaxed all but the semiconductor's middle in r²SCAN (PAW, 480 eV). A barrier joins r²SCAN's Fermi level to the bulk's HSE06 band edges through the electrostatic potential in that middle. It and the interface energy are means of the cell's two interfaces. The interface energy is against the bulk semiconductor and the strained contact, whose strain energy is the learned potential's, at the chemical potentials given, which are in the middle of any range that is left free, and against the pure element for any added atoms. That with no reservoir has each cell at the potentials that favour it least, of those that the two crystals allow. A relaxation has settled once its forces are under 0.12 eV/Å and the next step promises under 0.03 eV, or once they are under 0.35 eV/Å and two steps have gained under 0.03 eV.", "check_against_measurements": {"summary": "This method failed its comparison with measurements on such contacts. Against published electron barriers of 28 contacts on ZnO and β-Ga₂O₃, it was 0.57 eV off (root mean square), and 0.28 eV too low on average. The difference between two contacts was 0.75 eV off, which is worse than the 0.25 eV of predicting none, as it makes barriers vary with the metal far more than measured ones do. Compounds and interface energies are unchecked. That comparison came before the search was made to favour stoichiometric faces, and a rerun of most of its cases was still worse than predicting none. The calculated gaps of ZnO and β-Ga₂O₃ are only 2.50 and 4.19 eV, against a measured 3.35 (as quoted in Allen's thesis, University of Canterbury, 2008) and 4.88 (as quoted by Mock et al., Physical Review B 96, 245205, 2017), so hole barriers are probably too low. So these values are this method's, and aren't known to be a real contact's.", "properties": {}}, "notes": ["with one cell, the barrier is that of the arrangement found, and another search could give a different one", "every interface is clean and at 0 K; the search lets the outer 3 to 4 Å of each crystal mix, which for a reactive metal can take up most or all of the contact, as that may be only 11 Å thick", "the search is short and can miss the lowest arrangement, and the barriers have no image lowering or band bending", "the k-mesh is shifted to leave out the zone's centre, so states at a band's very edge aren't sampled; a negative barrier means that the Fermi level lies in the band, and its size is rough", "in choosing the cells, any more or less O than a stoichiometric face has was priced at whichever end of the semiconductor's range of chemical potentials favours it least"], "caution": "Some of these results are doubtful; see the notes after them.", "electron_barrier_eV": 0.33, "hole_barrier_eV": 3.85, "hse06_band_gap_eV": 4.19, "interface_energy_J_per_m2": 1.99, "interface_energy_with_no_reservoir_J_per_m2": 2.84, "values_are": "means over the cells", "cells_without_a_result": 0, "barrier_standard_error_eV": 0.27, "barrier_standard_error_is": "from the 0.27 eV by which such a contact's cells usually scatter", "chemical_potentials_against_the_elements_eV": {"Ga": -2.61, "O": -1.74, "Nb": -1.13, "B": -0.57}, "cells": [{"contact_face": "(10-10)", "contact_strains_percent": [5.5, -2.2], "area_angstrom2": 74.5, "formula": "B70Ga64Nb42O96", "electron_barrier_eV": 0.33, "hole_barrier_eV": 3.85, "interface_energy_J_per_m2": 1.99, "k_mesh": [4, 4, 1], "largest_force_eV_per_angstrom": 0.101, "relaxation_settled": true, "thickest_mixed_layer_angstrom": 0.0, "contact_atoms": 112, "contact_atoms_over_3.6_angstrom_from_the_semiconductors": 82, "structure_from_the_learned_potential": {"lattice_angstrom": [[4.557, 6.128, 0.0], [-7.596, 6.128, 0.0], [-4.125, -0.053, 38.184]], "species": ["Nb", "Nb", "Nb", "Nb", "Nb", "Nb", "Nb", "B", "B", "B", "B", "B", "B", "B", "B", "B", "B", "B", "B", "B", "B", "Nb", "Nb", "Nb", "Nb", "Nb", "Nb", "Nb", "O", "O", "O", "O", "Ga", "Ga", "Ga", "Ga", "O", "O", "O", "O", "Ga", "Ga", "Ga", "Ga", "O", "O", "O", "O", "O", "O", "O", "O", "Ga", "Ga", "Ga", "Ga", "O", "O", "O", "O", "Ga", "Ga", "Ga", "Ga", "O", "O", "O", "O", "O", "O", "O", "O", "Ga", "Ga", "Ga", "Ga", "O", "O", "O", "O", "Ga", "Ga", "Ga", "Ga", "O", "O", "O", "O", "O", "O", "O", "O", "Ga", "Ga", "Ga", "Ga", "O", "O", "O", "O", "Ga", "Ga", "Ga", "Ga", "O", "O", "O", "O", "O", "O", "O", "O", "Ga", "Ga", "Ga", "Ga", "O", "O", "O", "O", "Ga", "Ga", "Ga", "Ga", "O", "O", "O", "O", "O", "O", "O", "O", "Ga", "Ga", "Ga", "Ga", "O", "O", "O", "O", "Ga", "Ga", "Ga", "Ga", "O", "O", "O", "O", "O", "O", "O", "O", "Ga", "Ga", "Ga", "Ga", "O", "O", "O", "O", "Ga", "Ga", "Ga", "Ga", "O", "O", "O", "O", "O", "O", "O", "O", "Ga", "Ga", "Ga", "Ga", "O", "O", "O", "O", "Ga", "Ga", "Ga", "Ga", "O", "O", "O", "O", "Nb", "Nb", "Nb", "Nb", "Nb", "Nb", "Nb", "B", "B", "B", "B", "B", "B", "B", "B", "B", "B", "B", "B", "B", "B", "Nb", "Nb", "Nb", "Nb", "Nb", "Nb", "Nb", "B", "B", "B", "B", "B", "B", "B", "B", "B", "B", "B", "B", "B", "B", "Nb", "Nb", "Nb", "Nb", "Nb", "Nb", "Nb", "B", "B", "B", "B", "B", "B", "B", "B", "B", "B", "B", "B", "B", "B", "Nb", "Nb", "Nb", "Nb", "Nb", "Nb", "Nb", "B", "B", "B", "B", "B", "B", "B", "B", "B", "B", "B", "B", "B", "B"], "cartesian_positions_angstrom": [[-2.128, 4.991, -15.197], [-0.584, 2.343, -15.144], [-0.607, 9.37, -15.126], [-3.63, 7.626, -15.123], [0.927, 6.73, -15.123], [2.447, 4.115, -15.094], [-6.675, 5.874, -15.08], [-2.921, 2.79, -14.246], [0.202, 4.547, -14.234], [-1.352, 7.181, -14.229], [-4.409, 5.422, -14.202], [-5.913, 8.053, -14.162], [-2.851, 9.807, -14.17], [3.206, 6.304, -14.16], [-0.626, 5.833, -13.402], [2.433, 7.64, -13.341], [-5.115, 6.761, -13.318], [-3.652, 4.106, -13.316], [-3.629, 11.117, -13.305], [0.904, 3.219, -13.283], [-2.087, 8.473, -13.275], [-1.37, 3.694, -12.76], [0.19, 7.97, -12.529], [-2.872, 6.263, -12.512], [-4.353, 8.949, -12.494], [-1.394, 10.708, -12.417], [1.704, 5.456, -12.411], [0.1, 1.012, -12.318], [0.447, 6.548, -10.995], [3.152, 6.327, -10.829], [-6.195, 6.106, -10.816], [-3.001, 6.234, -10.62], [1.554, 3.557, -10.388], [-2.871, 9.56, -10.282], [-1.478, 3.457, -10.228], [-0.031, 9.528, -10.222], [-4.538, 8.423, -10.229], [0.148, 2.268, -10.159], [-1.497, 8.395, -9.713], [-3.005, 2.482, -9.709], [-4.628, 6.586, -9.53], [1.609, 6.71, -9.478], [0.0, 0.405, -9.442], [-1.572, 6.614, -9.269], [1.552, 4.724, -8.888], [-4.582, 4.713, -8.849], [-3.046, 10.771, -8.822], [-1.452, 4.741, -8.812], [-6.077, 6.755, -8.171], [3.072, 6.765, -8.131], [0.049, 6.752, -8.124], [-3.102, 6.739, -8.068], [3.038, 4.811, -7.448], [0.027, 4.84, -7.429], [-1.523, 10.941, -7.418], [-3.059, 4.841, -7.386], [0.004, 2.919, -7.221], [-4.564, 9.03, -7.217], [-1.515, 9.049, -7.083], [-3.035, 2.953, -7.066], [-6.081, 8.077, -6.817], [0.011, 8.079, -6.781], [-1.51, 1.97, -6.789], [-3.049, 8.094, -6.772], [-3.045, 11.32, -6.284], [-4.581, 5.215, -6.268], [1.535, 5.18, -6.286], [-1.507, 5.207, -6.275], [0.003, 7.586, -5.032], [-1.512, 1.477, -5.042], [-3.046, 7.603, -5.028], [-6.08, 7.621, -5.056], [-3.038, 10.878, -4.484], [-4.557, 4.751, -4.484], [1.519, 4.751, -4.484], [-1.519, 4.751, -4.484], [0.0, 3.757, -4.196], [-4.557, 9.885, -4.196], [-3.038, 3.757, -4.196], [-1.519, 9.885, -4.196], [0.0, 1.848, -3.866], [-4.557, 7.976, -3.866], [1.519, 7.976, -3.866], [-1.519, 7.976, -3.866], [-3.038, 12.213, -3.178], [-4.557, 6.085, -3.178], [1.519, 6.085, -3.178], [-1.519, 6.085, -3.178], [0.0, 8.141, -2.462], [-1.519, 2.013, -2.462], [-3.038, 8.141, -2.462], [-6.076, 8.141, -2.462], [0.0, 6.251, -1.775], [3.038, 6.251, -1.775], [-3.038, 6.251, -1.775], [-6.076, 6.251, -1.775], [0.0, 4.341, -1.445], [3.038, 4.341, -1.445], [-3.038, 4.341, -1.445], [-1.519, 10.469, -1.445], [0.0, 9.476, -1.156], [-1.519, 3.348, -1.156], [-3.038, 9.476, -1.156], [1.519, 3.348, -1.156], [0.0, 0.476, -0.616], [-4.557, 6.604, -0.616], [1.519, 6.604, -0.616], [-1.519, 6.604, -0.616], [0.0, 9.008, 0.616], [-1.519, 2.88, 0.616], [-3.038, 9.008, 0.616], [1.519, 2.88, 0.616], [0.0, 0.008, 1.156], [-4.557, 6.136, 1.156], [1.519, 6.136, 1.156], [-1.519, 6.136, 1.156], [0.0, 5.143, 1.445], [3.038, 5.143, 1.445], [-3.038, 5.143, 1.445], [-6.076, 5.143, 1.445], [0.0, 3.233, 1.775], [-4.557, 9.361, 1.775], [-3.038, 3.233, 1.775], [-1.519, 9.361, 1.775], [0.0, 1.343, 2.462], [-4.557, 7.471, 2.462], [1.519, 7.471, 2.462], [-1.519, 7.471, 2.462], [0.0, 9.527, 3.178], [-1.519, 3.399, 3.178], [-3.038, 9.527, 3.178], [1.519, 3.399, 3.178], [0.0, 7.636, 3.866], [-1.519, 1.509, 3.866], [-3.038, 7.636, 3.866], [-6.076, 7.636, 3.866], [0.0, 5.727, 4.196], [3.038, 5.727, 4.196], [-3.038, 5.727, 4.196], [-6.076, 5.727, 4.196], [-4.557, 4.734, 4.484], [-1.519, 4.734, 4.484], [-3.038, 10.861, 4.484], [1.519, 4.734, 4.484], [-0.003, 1.9, 5.031], [-4.55, 8.01, 5.028], [1.512, 8.008, 5.042], [-1.516, 7.991, 5.057], [-4.552, 4.293, 6.285], [-1.535, 4.306, 6.287], [-3.015, 10.398, 6.269], [1.506, 4.278, 6.276], [-4.545, 7.518, 6.772], [1.511, 7.513, 6.789], [-0.01, 1.404, 6.78], [-1.514, 7.534, 6.818], [3.036, 6.53, 7.057], [-6.08, 6.563, 7.079], [-3.031, 6.582, 7.216], [-0.003, 6.565, 7.221], [3.058, 4.644, 7.387], [-1.517, 10.8, 7.419], [-0.028, 4.644, 7.43], [-3.038, 4.673, 7.447], [-4.494, 8.873, 8.066], [-0.049, 2.731, 8.122], [-3.073, 2.721, 8.128], [-1.52, 8.857, 8.17], [1.449, 4.742, 8.816], [-4.55, 4.841, 8.822], [-3.016, 10.899, 8.85], [-1.553, 4.757, 8.889], [1.57, 2.867, 9.269], [-0.002, 9.079, 9.44], [-1.611, 2.772, 9.475], [-2.971, 9.027, 9.527], [2.999, 7.0, 9.686], [-6.096, 7.212, 9.705], [-0.143, 7.217, 10.158], [-3.054, 7.186, 10.227], [-3.014, 12.22, 10.219], [1.481, 6.028, 10.228], [-4.718, 6.052, 10.28], [-1.546, 5.925, 10.388], [-4.595, 9.369, 10.617], [-1.399, 9.505, 10.819], [-3.153, 3.159, 10.83], [-0.449, 2.92, 10.994], [-0.091, 8.47, 12.317], [-1.692, 4.023, 12.41], [-1.642, 11.029, 12.416], [-3.235, 6.657, 12.492], [-4.723, 9.35, 12.513], [-0.182, 1.511, 12.534], [1.37, 5.792, 12.759], [-5.503, 7.142, 13.275], [-0.906, 6.266, 13.285], [3.651, 5.378, 13.321], [-3.962, 4.496, 13.308], [-2.48, 8.851, 13.321], [2.127, 7.971, 13.345], [0.626, 3.652, 13.404], [-3.206, 3.179, 14.162], [-1.686, 7.559, 14.166], [-4.746, 5.804, 14.171], [-3.191, 10.188, 14.206], [1.351, 2.305, 14.231], [-0.205, 4.937, 14.236], [2.92, 6.696, 14.249], [-0.92, 9.74, 15.08], [-2.447, 5.372, 15.094], [-0.927, 2.756, 15.127], [-3.966, 7.989, 15.121], [-6.986, 6.244, 15.126], [0.583, 7.145, 15.143], [2.127, 4.496, 15.197], [1.347, 2.302, 16.02], [2.888, 6.69, 16.03], [-0.174, 4.942, 16.023], [-3.203, 3.186, 15.987], [-1.688, 7.558, 15.983], [-4.729, 5.805, 15.983], [-3.191, 10.19, 16.005], [0.586, 3.621, 16.901], [2.115, 8.006, 16.891], [-0.935, 6.25, 16.888], [-3.964, 4.494, 16.869], [-2.438, 8.871, 16.877], [-5.483, 7.116, 16.887], [3.649, 5.378, 16.901], [-1.689, 4.063, 17.768], [-0.161, 8.439, 17.757], [-3.204, 6.684, 17.755], [-1.677, 11.066, 17.755], [-4.72, 9.313, 17.767], [-0.159, 1.435, 17.776], [1.356, 5.816, 17.777], [0.59, 3.622, 18.662], [2.115, 8.002, 18.658], [-0.927, 6.249, 18.654], [-3.96, 4.496, 18.645], [-2.443, 8.871, 18.645], [-5.481, 7.122, 18.652], [3.635, 5.373, 18.661], [-0.168, 4.935, 19.542], [-3.201, 3.182, 19.533], [-1.686, 7.558, 19.529], [-4.717, 5.809, 19.524], [-3.205, 10.186, 19.525], [1.354, 2.31, 19.534], [2.873, 6.688, 19.542], [-2.434, 5.373, 20.417], [-0.922, 9.748, 20.406], [-3.964, 8.001, 20.408], [-6.999, 6.251, 20.416], [2.111, 4.498, 20.427], [-0.919, 2.752, 20.429], [0.595, 7.126, 20.427], [-0.162, 4.938, 21.317], [-3.193, 3.181, 21.299], [-1.686, 7.553, 21.296], [-4.712, 5.811, 21.287], [-3.219, 10.181, 21.286], [1.357, 2.316, 21.3], [2.867, 6.688, 21.31], [-0.923, 6.245, 22.2], [-3.952, 4.49, 22.163], [-2.459, 8.869, 22.157], [-5.474, 7.13, 22.166], [3.621, 5.369, 22.181], [0.602, 3.626, 22.203], [2.118, 8.001, 22.204]]}, "structure_relaxed_in_r2scan": {"lattice_angstrom": [[4.557, 6.128, 0.0], [-7.596, 6.128, 0.0], [-4.092, -0.007, 38.204]], "species": ["Nb", "Nb", "Nb", "Nb", "Nb", "Nb", "Nb", "B", "B", "B", "B", "B", "B", "B", "B", "B", "B", "B", "B", "B", "B", "Nb", "Nb", "Nb", "Nb", "Nb", "Nb", "Nb", "O", "O", "O", "O", "Ga", "Ga", "Ga", "Ga", "O", "O", "O", "O", "Ga", "Ga", "Ga", "Ga", "O", "O", "O", "O", "O", "O", "O", "O", "Ga", "Ga", "Ga", "Ga", "O", "O", "O", "O", "Ga", "Ga", "Ga", "Ga", "O", "O", "O", "O", "O", "O", "O", "O", "Ga", "Ga", "Ga", "Ga", "O", "O", "O", "O", "Ga", "Ga", "Ga", "Ga", "O", "O", "O", "O", "O", "O", "O", "O", "Ga", "Ga", "Ga", "Ga", "O", "O", "O", "O", "Ga", "Ga", "Ga", "Ga", "O", "O", "O", "O", "O", "O", "O", "O", "Ga", "Ga", "Ga", "Ga", "O", "O", "O", "O", "Ga", "Ga", "Ga", "Ga", "O", "O", "O", "O", "O", "O", "O", "O", "Ga", "Ga", "Ga", "Ga", "O", "O", "O", "O", "Ga", "Ga", "Ga", "Ga", "O", "O", "O", "O", "O", "O", "O", "O", "Ga", "Ga", "Ga", "Ga", "O", "O", "O", "O", "Ga", "Ga", "Ga", "Ga", "O", "O", "O", "O", "O", "O", "O", "O", "Ga", "Ga", "Ga", "Ga", "O", "O", "O", "O", "Ga", "Ga", "Ga", "Ga", "O", "O", "O", "O", "Nb", "Nb", "Nb", "Nb", "Nb", "Nb", "Nb", "B", "B", "B", "B", "B", "B", "B", "B", "B", "B", "B", "B", "B", "B", "Nb", "Nb", "Nb", "Nb", "Nb", "Nb", "Nb", "B", "B", "B", "B", "B", "B", "B", "B", "B", "B", "B", "B", "B", "B", "Nb", "Nb", "Nb", "Nb", "Nb", "Nb", "Nb", "B", "B", "B", "B", "B", "B", "B", "B", "B", "B", "B", "B", "B", "B", "Nb", "Nb", "Nb", "Nb", "Nb", "Nb", "Nb", "B", "B", "B", "B", "B", "B", "B", "B", "B", "B", "B", "B", "B", "B"], "cartesian_positions_angstrom": [[-2.149, 4.958, -15.207], [-0.608, 2.3, -15.135], [-0.632, 9.343, -15.136], [-3.65, 7.596, -15.137], [0.901, 6.7, -15.119], [2.414, 4.092, -15.125], [-6.698, 5.834, -15.083], [-2.94, 2.759, -14.246], [0.171, 4.518, -14.259], [-1.37, 7.154, -14.205], [-4.426, 5.398, -14.218], [-5.922, 8.03, -14.201], [-2.889, 9.769, -14.149], [3.172, 6.276, -14.144], [-0.645, 5.808, -13.404], [2.403, 7.604, -13.337], [-5.143, 6.73, -13.331], [-3.689, 4.076, -13.36], [-3.67, 11.086, -13.305], [0.9, 3.198, -13.323], [-2.113, 8.446, -13.282], [-1.388, 3.67, -12.796], [0.178, 7.949, -12.522], [-2.896, 6.207, -12.536], [-4.427, 8.921, -12.518], [-1.418, 10.695, -12.428], [1.623, 5.412, -12.421], [0.11, 1.01, -12.3], [0.414, 6.549, -10.952], [3.156, 6.34, -10.814], [-6.218, 6.123, -10.796], [-3.013, 6.268, -10.608], [1.527, 3.557, -10.352], [-2.889, 9.546, -10.281], [-1.468, 3.464, -10.238], [-0.028, 9.532, -10.194], [-4.539, 8.44, -10.196], [0.133, 2.25, -10.114], [-1.5, 8.42, -9.671], [-2.994, 2.496, -9.696], [-4.629, 6.594, -9.542], [1.627, 6.724, -9.496], [-0.003, 0.401, -9.435], [-1.56, 6.619, -9.31], [1.55, 4.743, -8.838], [-4.573, 4.731, -8.82], [-3.046, 10.774, -8.794], [-1.457, 4.751, -8.796], [-6.074, 6.761, -8.145], [3.072, 6.779, -8.11], [0.049, 6.77, -8.11], [-3.082, 6.754, -8.056], [3.038, 4.832, -7.442], [0.034, 4.871, -7.435], [-1.518, 10.964, -7.417], [-3.048, 4.867, -7.398], [0.01, 2.944, -7.175], [-4.562, 9.05, -7.166], [-1.511, 9.08, -7.029], [-3.034, 2.978, -7.034], [-6.079, 8.087, -6.816], [0.013, 8.096, -6.787], [-1.511, 1.992, -6.793], [-3.04, 8.104, -6.778], [-3.043, 11.339, -6.264], [-4.572, 5.226, -6.251], [1.538, 5.199, -6.262], [-1.501, 5.216, -6.257], [0.005, 7.609, -5.021], [-1.512, 1.499, -5.03], [-3.044, 7.622, -5.016], [-6.079, 7.636, -5.041], [-3.038, 10.878, -4.484], [-4.557, 4.751, -4.484], [1.519, 4.751, -4.484], [-1.519, 4.751, -4.484], [0.0, 3.757, -4.196], [-4.557, 9.885, -4.196], [-3.038, 3.757, -4.196], [-1.519, 9.885, -4.196], [0.0, 1.848, -3.866], [-4.557, 7.976, -3.866], [1.519, 7.976, -3.866], [-1.519, 7.976, -3.866], [-3.038, 12.213, -3.178], [-4.557, 6.085, -3.178], [1.519, 6.085, -3.178], [-1.519, 6.085, -3.178], [0.0, 8.141, -2.462], [-1.519, 2.013, -2.462], [-3.038, 8.141, -2.462], [-6.076, 8.141, -2.462], [0.0, 6.251, -1.775], [3.038, 6.251, -1.775], [-3.038, 6.251, -1.775], [-6.076, 6.251, -1.775], [0.0, 4.341, -1.445], [3.038, 4.341, -1.445], [-3.038, 4.341, -1.445], [-1.519, 10.469, -1.445], [0.0, 9.476, -1.156], [-1.519, 3.348, -1.156], [-3.038, 9.476, -1.156], [1.519, 3.348, -1.156], [0.0, 0.476, -0.616], [-4.557, 6.604, -0.616], [1.519, 6.604, -0.616], [-1.519, 6.604, -0.616], [0.0, 9.008, 0.616], [-1.519, 2.88, 0.616], [-3.038, 9.008, 0.616], [1.519, 2.88, 0.616], [0.0, 0.008, 1.156], [-4.557, 6.136, 1.156], [1.519, 6.136, 1.156], [-1.519, 6.136, 1.156], [0.0, 5.143, 1.445], [3.038, 5.143, 1.445], [-3.038, 5.143, 1.445], [-6.076, 5.143, 1.445], [0.0, 3.233, 1.775], [-4.557, 9.361, 1.775], [-3.038, 3.233, 1.775], [-1.519, 9.361, 1.775], [0.0, 1.343, 2.462], [-4.557, 7.471, 2.462], [1.519, 7.471, 2.462], [-1.519, 7.471, 2.462], [0.0, 9.527, 3.178], [-1.519, 3.399, 3.178], [-3.038, 9.527, 3.178], [1.519, 3.399, 3.178], [0.0, 7.636, 3.866], [-1.519, 1.509, 3.866], [-3.038, 7.636, 3.866], [-6.076, 7.636, 3.866], [0.0, 5.727, 4.196], [3.038, 5.727, 4.196], [-3.038, 5.727, 4.196], [-6.076, 5.727, 4.196], [-4.557, 4.734, 4.484], [-1.519, 4.734, 4.484], [-3.038, 10.861, 4.484], [1.519, 4.734, 4.484], [-0.005, 1.874, 5.021], [-4.552, 7.988, 5.016], [1.512, 7.984, 5.031], [-1.517, 7.974, 5.041], [-4.554, 4.271, 6.264], [-1.539, 4.283, 6.262], [-3.025, 10.383, 6.251], [1.5, 4.265, 6.256], [-4.558, 7.504, 6.777], [1.509, 7.488, 6.792], [-0.015, 1.384, 6.787], [-1.519, 7.521, 6.815], [3.032, 6.503, 7.033], [-6.086, 6.528, 7.028], [-3.036, 6.558, 7.166], [-0.012, 6.536, 7.175], [3.046, 4.614, 7.398], [-1.522, 10.772, 7.418], [-0.036, 4.609, 7.435], [-3.04, 4.648, 7.442], [-4.517, 8.854, 8.056], [-0.052, 2.709, 8.109], [-3.076, 2.701, 8.11], [-1.524, 8.846, 8.145], [1.454, 4.728, 8.796], [-4.553, 4.832, 8.795], [-3.026, 10.876, 8.819], [-1.553, 4.736, 8.838], [1.557, 2.859, 9.308], [-0.002, 9.078, 9.436], [-1.631, 2.754, 9.495], [-2.971, 9.012, 9.542], [2.989, 6.982, 9.693], [-6.101, 7.187, 9.671], [-0.139, 7.228, 10.115], [-3.062, 7.166, 10.195], [-3.016, 12.202, 10.192], [1.463, 6.015, 10.239], [-4.712, 6.061, 10.281], [-1.533, 5.92, 10.353], [-4.588, 9.337, 10.608], [-1.385, 9.482, 10.796], [-3.162, 3.137, 10.814], [-0.422, 2.926, 10.954], [-0.121, 8.463, 12.301], [-1.634, 4.06, 12.421], [-1.63, 11.035, 12.428], [-3.178, 6.68, 12.518], [-4.71, 9.393, 12.536], [-0.189, 1.523, 12.522], [1.378, 5.802, 12.795], [-5.493, 7.155, 13.282], [-0.91, 6.274, 13.324], [3.678, 5.396, 13.36], [-3.936, 4.514, 13.305], [-2.463, 8.87, 13.331], [2.143, 7.996, 13.336], [0.634, 3.664, 13.404], [-3.183, 3.196, 14.144], [-1.684, 7.57, 14.202], [-4.718, 5.832, 14.149], [-3.181, 10.202, 14.217], [1.359, 2.318, 14.205], [-0.182, 4.954, 14.259], [2.928, 6.712, 14.246], [-0.909, 9.766, 15.083], [-2.426, 5.38, 15.125], [-0.913, 2.771, 15.119], [-3.957, 8.004, 15.136], [-6.975, 6.256, 15.136], [0.596, 7.171, 15.135], [2.138, 4.514, 15.207], [1.359, 2.32, 16.023], [2.904, 6.713, 16.03], [-0.164, 4.952, 16.041], [-3.187, 3.204, 15.987], [-1.675, 7.577, 16.008], [-4.712, 5.823, 15.991], [-3.175, 10.205, 16.019], [0.595, 3.629, 16.906], [2.129, 8.027, 16.888], [-0.918, 6.271, 16.904], [-3.955, 4.509, 16.87], [-2.426, 8.887, 16.89], [-5.474, 7.131, 16.891], [3.663, 5.394, 16.907], [-1.693, 4.081, 17.777], [-0.138, 8.464, 17.764], [-3.212, 6.699, 17.767], [-1.664, 11.07, 17.767], [-4.706, 9.314, 17.789], [-0.16, 1.446, 17.781], [1.389, 5.83, 17.776], [0.605, 3.639, 18.664], [2.126, 8.018, 18.661], [-0.911, 6.267, 18.66], [-3.948, 4.512, 18.655], [-2.429, 8.887, 18.654], [-5.474, 7.138, 18.659], [3.647, 5.388, 18.666], [-0.156, 4.952, 19.55], [-3.193, 3.197, 19.544], [-1.673, 7.574, 19.543], [-4.709, 5.825, 19.54], [-3.194, 10.204, 19.539], [1.37, 2.326, 19.545], [2.882, 6.705, 19.551], [-2.411, 5.383, 20.428], [-0.936, 9.762, 20.429], [-3.944, 8.018, 20.423], [-6.994, 6.278, 20.415], [2.117, 4.522, 20.438], [-0.893, 2.765, 20.438], [0.591, 7.128, 20.441], [-0.149, 4.955, 21.334], [-3.186, 3.193, 21.301], [-1.676, 7.565, 21.316], [-4.699, 5.835, 21.299], [-3.21, 10.198, 21.298], [1.37, 2.333, 21.314], [2.879, 6.705, 21.314], [-0.917, 6.26, 22.218], [-3.939, 4.512, 22.164], [-2.45, 8.879, 22.174], [-5.463, 7.144, 22.182], [3.629, 5.388, 22.186], [0.609, 3.641, 22.213], [2.129, 8.016, 22.197]]}}], "notes_on_the_results": {"notes": ["the search could add or remove atoms at the chemical potentials given, as if from a reservoir, and the interface energy includes what that gained; had the two crystals been their only source, with pure elements left over, the same cells would give 2.84 J/m², or less if those elements reacted in turn", "the valence edge is the highest level on the k-mesh, without spin–orbit coupling, so the gap and the hole barrier may be a little over this method's converged values"]}, "run_times": ["structure search with the learned potential PET-MAD, 2 runs (264 to 272 atoms): 1,512 to 1,773 s each on 16 vCPUs (AMD EPYC).", "r²SCAN relaxation (272 atoms): 656 s on 16 vCPUs (AMD EPYC).", "r²SCAN single point (272 atoms): 972 s on 60 vCPUs (AMD EPYC)."]}